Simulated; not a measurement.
{"material": "amorphous SiO₂/largely crystalline HfO₂ with an oxide layer of 50% Ce and 50% Yb, at 3.6×10¹⁴ cations/cm²", "family": "thinner and thicker dipole layers between amorphous silica and largely crystalline hafnia", "design": {"dopant": "Ce", "codopant": "Yb", "share": 50, "cations": 4}, "added_cations_1e14_per_cm2": {"Ce": 1.81, "Yb": 1.81}, "method": "Learned potentials made this structure. NEP89 quenched the two films, and PET-MAD relaxed them, and then, with every mass set to 25 u, melted the middle of the stack at 5000 K, held it at 3200 K for 4.5 ps, cooled it to 1400 K in 9 ps and then to 100 K, and relaxed it. r²SCAN in VASP at 420 eV (PAW, Γ point, dipole correction) then relaxed it for up to 12 steps, towards 0.12 eV/Å. Atoms tagged 0 stayed where the potentials put them, and those tagged 2 moved as one body. A threshold shift is the vacuum step of a blank, which is the same stack with a layer of HfO₂, less this stack's. The learned potential is poor for open 4f shells, so it melted Lu in place of Yb, and only the DFT relaxation tells the two apart. There Yb is trivalent, with its 4f electrons held in the core, so their levels are left out of the gap. Our DFT code has no PAW file of Eu, Gd or Yb with 4f in the core, so VASP calculated these cells. The undoped ones are our DFT code's. The blank's layer has as many cations as this one. What HSE06 adds to the blank is taken from a blank with eight. No cell was tested for whether bonds still join the silica to the hafnia.", "check_against_measurements": "At this dose the method failed its check. With La, Al and Y, mean shifts from the blank were 0.165 V off, where predicting no shift gives 0.166, though the three came out in the measured order. From the stack with no layer, which wasn't the check's zero, they were 0.05 V off. The measured values were interpolated or scaled from other doses, and the other elements and quantities are unchecked at this one. No measured shift was compared for Ce. No measured shift was compared for Yb.", "limits": "There is no silicon channel, gate metal or fixed charge, and the layer was put at the interface by hand. The potentials have no explicit long-range electrostatics. PET-MAD's energies favour large dipoles more than r²SCAN's do, so it probably exaggerates differences between layers. The slab's free faces can set its gap. The melt's height is fixed by an assumed volume for each oxide, which the added thickness mostly repeats.", "note": "This is one small glass. Its step scatters from glass to glass by 0.6 to 1.2 V, depending on the layer, so only the mean of many is a prediction. A state's shares are of its weight inside VASP's PAW spheres, and another division would give other shares.", "zero_of_the_shifts": "The blank only adds HfO₂ to HfO₂, which should shift nothing, yet its vacuum step lies 0.21 ± 0.05 V from that of the stack with no layer, for an unknown cause. So the zero of these shifts is unsure by about that much, and those from the blank were mostly more negative than the measured ones.", "threshold_shift_of_all_cells_V": {"mean": -0.228, "standard_error": 0.074, "cells": 122, "mean_from_the_stack_with_no_layer": -0.015}, "r2SCAN": {"vacuum_step_hafnia_less_silica_eV": -1.274, "slab_gap_eV": 1.548, "highest_filled_state_shares": {"O": 0.94, "Si": 0.0, "Hf": 0.06, "Yb": 0.0, "Ce": 0.0}, "lowest_empty_state_shares": {"O": 0.01, "Si": 0.0, "Hf": 0.0, "Yb": 0.0, "Ce": 0.98}, "threshold_shift_V": 0.002, "largest_force_left_eV_per_angstrom": 0.115, "dopants": {"Ce": {"effective_coordination_number": 5.35, "oxygen_bond_angstrom": 2.258, "share_of_its_oxygens_on_Si": 0.36, "share_of_its_oxygens_on_Hf": 0.64}, "Yb": {"effective_coordination_number": 4.56, "oxygen_bond_angstrom": 2.149, "share_of_its_oxygens_on_Si": 0.7, "share_of_its_oxygens_on_Hf": 0.4}}, "Si_O_Si_bridges": 44, "oxygens_on_one_Si": 8, "O_O_bonds": 0}, "structure_from_the_learned_potentials": {"cell_angstrom": [10.5, 10.5, 28.0], "elements": "O Si O O O Si Si Si Si O O Si O O O O Si O O O O O O Si O Si O O O O O Si O O O O Si O O Si O O Si O Si Si O O O Si Si Si Si O Si Si O Si O O O Si Si O O O O O O O O O O Hf O O O Hf Hf Hf O O O Hf O O O O Hf Hf Hf Hf O Hf Hf O O O O O Hf Hf O O O Hf Hf Hf O O O O O O O Hf O O O O O O O Hf O O Hf Hf Hf O O Hf O O O O Hf O O O O O O Hf O O Yb Ce O O Ce O O Yb O", "tags": "10011101111111000001100011010111011110101011100001010001110100000111000122221112212121111111212211222121222122221112111221121212211122112211221211111111111", "positions_angstrom": [[5.195, 9.672, 12.106], [4.524, 10.298, 5.849], [1.972, 4.996, 6.395], [3.281, 10.353, 9.908], [1.817, 5.52, 10.529], [4.426, 1.931, 13.304], [3.104, 3.962, 6.966], [9.781, 3.515, 12.759], [5.971, 8.838, 11.008], [1.158, 8.911, 9.694], [0.106, 4.494, 17.089], [1.969, 9.807, 10.75], [0.578, 2.552, 12.618], [5.673, 2.144, 12.289], [4.598, 0.019, 7.487], [3.506, 0.895, 5.186], [0.924, 6.164, 6.861], [7.426, 4.479, 6.243], [9.435, 8.549, 8.559], [9.982, 4.539, 11.508], [7.575, 8.841, 11.004], [1.912, 10.171, 6.791], [0.801, 6.593, 8.43], [9.848, 1.529, 6.194], [2.322, 8.954, 12.058], [6.822, 6.156, 11.883], [3.828, 8.836, 5.625], [7.758, 0.716, 11.991], [4.62, 3.964, 6.298], [8.976, 9.099, 14.768], [4.122, 4.708, 11.185], [0.125, 7.766, 9.32], [3.237, 8.404, 8.144], [8.221, 3.05, 12.743], [7.982, 6.627, 12.885], [3.798, 6.08, 13.617], [1.787, 1.976, 11.681], [7.57, 10.186, 7.443], [10.129, 6.99, 10.667], [2.565, 8.672, 6.67], [9.862, 9.54, 11.962], [9.697, 3.078, 6.6], [7.201, 2.194, 11.808], [5.64, 7.28, 11.591], [4.44, 4.814, 12.807], [2.15, 1.126, 6.069], [9.974, 0.565, 7.507], [9.91, 5.659, 6.477], [6.497, 2.114, 6.83], [2.927, 4.43, 10.074], [7.138, 0.727, 6.259], [8.611, 10.103, 11.215], [8.919, 4.444, 6.948], [8.658, 4.427, 8.567], [4.135, 9.626, 8.772], [7.334, 4.254, 9.491], [5.458, 9.006, 9.487], [0.488, 5.804, 11.39], [6.092, 4.233, 8.445], [2.297, 2.993, 10.505], [2.488, 2.455, 6.965], [8.942, 10.105, 8.325], [6.124, 3.7, 6.901], [1.508, 7.546, 6.187], [8.492, 1.073, 5.414], [7.248, 5.531, 10.475], [8.819, 0.284, 9.761], [0.798, 6.338, 12.887], [3.309, 4.565, 8.431], [6.03, 0.002, 5.313], [0.724, 1.404, 5.337], [3.05, 1.469, 12.583], [3.589, 2.859, 20.996], [5.339, 3.976, 21.277], [0.093, 5.386, 20.795], [5.333, 5.346, 22.746], [3.424, 4.658, 16.965], [7.098, 0.018, 18.639], [9.016, 3.112, 17.606], [7.092, 1.392, 22.387], [7.09, 0.136, 20.805], [5.184, 4.08, 18.929], [1.838, 0.096, 22.759], [5.233, 10.138, 16.014], [7.087, 8.11, 20.988], [5.547, 4.878, 15.65], [4.582, 6.971, 17.754], [0.189, 9.609, 17.02], [3.636, 5.571, 18.746], [3.472, 0.384, 18.679], [0.194, 5.634, 18.754], [1.651, 8.271, 17.44], [3.578, 5.386, 20.795], [8.83, 8.293, 16.453], [8.843, 3.974, 21.28], [8.836, 5.349, 22.747], [1.894, 9.473, 19.103], [2.383, 7.126, 15.893], [8.845, 0.097, 22.757], [5.34, 0.097, 22.76], [5.337, 9.227, 21.287], [1.821, 2.995, 17.349], [3.586, 0.135, 20.803], [1.734, 1.453, 18.86], [0.092, 2.859, 20.998], [3.583, 6.638, 22.381], [1.84, 3.977, 21.284], [10.481, 0.357, 18.586], [0.091, 0.137, 20.799], [0.086, 8.111, 20.991], [5.343, 2.539, 22.806], [1.832, 7.79, 22.81], [8.608, 1.466, 18.666], [9.738, 6.641, 15.179], [7.033, 9.469, 16.859], [3.591, 1.39, 22.387], [1.168, 0.689, 10.975], [5.928, 1.243, 17.365], [6.073, 5.043, 12.832], [1.842, 2.539, 22.814], [5.338, 7.787, 22.809], [9.058, 4.332, 19.144], [4.818, 1.002, 14.586], [7.085, 6.64, 22.376], [1.827, 4.22, 19.09], [7.082, 5.385, 20.791], [4.394, 6.528, 15.868], [8.838, 9.227, 21.283], [0.092, 1.388, 22.387], [1.967, 6.759, 18.785], [4.88, 8.369, 15.006], [5.297, 3.326, 17.098], [7.094, 2.86, 20.993], [8.833, 7.789, 22.808], [3.492, 9.758, 16.985], [5.266, 9.821, 19.191], [1.836, 9.227, 21.284], [3.585, 8.11, 20.996], [0.061, 1.9, 17.124], [7.403, 3.481, 16.57], [1.836, 5.347, 22.757], [8.841, 2.54, 22.814], [10.275, 7.253, 17.688], [0.086, 6.641, 22.38], [8.829, 9.453, 19.063], [3.636, 2.074, 17.372], [3.984, 8.23, 13.003], [1.067, 5.314, 15.007], [7.382, 6.832, 16.229], [1.748, 3.462, 15.358], [7.754, 5.308, 14.991], [7.292, 2.873, 10.338], [4.091, 3.497, 13.671], [9.683, 7.909, 13.226], [9.755, 4.195, 14.224]]}, "structure_after_r2SCAN": {"cell_angstrom": [10.5, 10.5, 28.0], "elements": "O Si O O O Si Si Si Si O O Si O O O O Si O O O O O O Si O Si O O O O O Si O O O O Si O O Si O O Si O Si Si O O O Si Si Si Si O Si Si O Si O O O Si Si O O O O O O O O O O Hf O O O Hf Hf Hf O O O Hf O O O O Hf Hf Hf Hf O Hf Hf O O O O O Hf Hf O O O Hf Hf Hf O O O O O O O Hf O O O O O O O Hf O O Hf Hf Hf O O Hf O O O O Hf O O O O O O Hf O O Yb Ce O O Ce O O Yb O", "tags": "10011101111111000001100011010111011110101011100001010001110100000111000122221112212121111111212211222121222122221112111221121212211122112211221211111111111", "positions_angstrom": [[5.195, 9.79, 12.033], [4.524, 10.298, 5.849], [1.972, 4.996, 6.395], [3.286, 10.376, 9.894], [1.842, 5.576, 10.509], [4.459, 2.091, 13.306], [3.104, 3.962, 6.966], [9.847, 3.603, 12.829], [5.986, 8.913, 10.979], [1.158, 8.958, 9.677], [0.279, 4.873, 17.078], [1.952, 9.88, 10.729], [0.64, 2.634, 12.674], [5.727, 2.293, 12.322], [4.598, 0.019, 7.487], [3.506, 0.895, 5.186], [0.924, 6.164, 6.861], [7.426, 4.479, 6.243], [9.435, 8.549, 8.559], [10.03, 4.597, 11.544], [7.589, 8.929, 10.994], [1.912, 10.171, 6.791], [0.801, 6.593, 8.43], [9.848, 1.529, 6.194], [2.291, 9.044, 12.056], [6.867, 6.263, 11.844], [3.828, 8.836, 5.625], [7.766, 0.794, 12.0], [4.62, 3.964, 6.298], [9.108, 9.318, 14.66], [4.159, 4.842, 11.181], [0.144, 7.793, 9.306], [3.237, 8.404, 8.144], [8.298, 3.109, 12.799], [8.055, 6.756, 12.815], [3.872, 6.266, 13.608], [1.829, 2.052, 11.71], [7.57, 10.186, 7.443], [10.151, 7.042, 10.67], [2.565, 8.672, 6.67], [9.901, 9.654, 11.882], [9.697, 3.078, 6.6], [7.255, 2.291, 11.852], [5.674, 7.378, 11.597], [4.492, 4.977, 12.797], [2.15, 1.126, 6.069], [9.974, 0.565, 7.507], [9.91, 5.659, 6.477], [6.497, 2.114, 6.83], [2.97, 4.494, 10.077], [7.138, 0.727, 6.259], [8.61, 10.2, 11.191], [8.919, 4.444, 6.948], [8.658, 4.427, 8.567], [4.135, 9.626, 8.772], [7.336, 4.303, 9.488], [5.464, 9.005, 9.46], [0.524, 5.861, 11.379], [6.092, 4.233, 8.445], [2.359, 3.069, 10.55], [2.488, 2.455, 6.965], [8.942, 10.105, 8.325], [6.124, 3.7, 6.901], [1.508, 7.546, 6.187], [8.492, 1.073, 5.414], [7.26, 5.614, 10.437], [8.795, 0.346, 9.728], [0.864, 6.443, 12.854], [3.309, 4.565, 8.431], [6.03, 0.002, 5.313], [0.724, 1.404, 5.337], [3.104, 1.554, 12.602], [3.707, 3.375, 20.928], [5.457, 4.492, 21.209], [0.21, 5.902, 20.727], [5.45, 5.863, 22.678], [3.479, 5.09, 16.914], [7.237, 0.45, 18.578], [9.165, 3.521, 17.59], [7.21, 1.909, 22.319], [7.208, 0.652, 20.737], [5.29, 4.532, 18.872], [1.956, 0.612, 22.691], [5.35, 10.387, 16.011], [7.204, 8.626, 20.92], [5.629, 5.16, 15.616], [4.693, 7.359, 17.673], [0.295, 10.008, 16.969], [3.737, 5.997, 18.691], [3.573, 0.79, 18.632], [0.328, 6.076, 18.693], [1.777, 8.706, 17.347], [3.695, 5.903, 20.728], [8.889, 8.579, 16.356], [8.961, 4.49, 21.212], [8.954, 5.865, 22.679], [1.98, 9.918, 19.037], [2.47, 7.514, 15.799], [8.962, 0.613, 22.689], [5.458, 0.613, 22.692], [5.455, 9.743, 21.219], [1.954, 3.391, 17.352], [3.704, 0.651, 20.735], [1.86, 1.882, 18.818], [0.21, 3.376, 20.93], [3.701, 7.154, 22.313], [1.958, 4.493, 21.216], [10.605, 0.765, 18.525], [0.209, 0.653, 20.731], [0.203, 8.627, 20.923], [5.461, 3.056, 22.739], [1.95, 8.306, 22.742], [8.727, 1.894, 18.614], [9.76, 6.854, 15.117], [7.192, 9.814, 16.833], [3.709, 1.906, 22.319], [1.203, 0.788, 10.969], [6.087, 1.623, 17.27], [6.134, 5.164, 12.825], [1.96, 3.055, 22.746], [5.455, 8.303, 22.741], [9.193, 4.787, 19.086], [4.878, 1.192, 14.591], [7.202, 7.156, 22.308], [1.962, 4.681, 19.06], [7.2, 5.902, 20.723], [4.468, 6.82, 15.83], [8.955, 9.744, 21.215], [0.209, 1.904, 22.319], [2.081, 7.205, 18.677], [4.961, 8.661, 14.987], [5.442, 3.692, 17.086], [7.211, 3.376, 20.925], [8.951, 8.305, 22.74], [3.581, 10.123, 16.958], [5.386, 10.278, 19.118], [1.953, 9.744, 21.216], [3.703, 8.626, 20.929], [0.195, 2.304, 17.108], [7.539, 3.888, 16.582], [1.954, 5.864, 22.69], [8.959, 3.056, 22.746], [10.37, 7.638, 17.575], [0.203, 7.157, 22.313], [8.962, 9.92, 19.051], [3.786, 2.49, 17.392], [3.994, 8.434, 13.021], [1.149, 5.6, 14.989], [7.413, 7.18, 16.095], [1.868, 3.759, 15.35], [7.812, 5.569, 14.929], [7.335, 2.96, 10.383], [4.106, 3.66, 13.646], [9.77, 8.048, 13.144], [9.822, 4.367, 14.256]]}, "run_times": ["melt and quench of 2 cells with the learned potential PET-MAD, 64 runs (155 atoms): 1,972 to 4,486 s each on 4 vCPUs (AMD EPYC, Intel Xeon).", "r²SCAN relaxation in VASP, 128 runs (155 atoms): 1,279 to 12,850 s each on 16 vCPUs (AMD EPYC, Intel Xeon).", "HSE06 single point in VASP, 4 runs (155 atoms): 1,274 to 2,523 s each on 16 vCPUs (AMD EPYC, Intel Xeon)."]}